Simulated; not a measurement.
{"formula": "Y6As2P3S", "space_group": "C2/m", "property": "optical response and colour of a metal", "method": {"name": "r²SCAN", "program": "dft", "known_error": "In our tests on 21 metals, its reflectance near 633 nm missed the measured one by 4 percentage points in the median, but by 19 to 28 in copper, TiN and AuAl₂, and in an earlier test by 38 in VN."}, "notes": ["The spectrum is that of independent particles, without local fields or spin–orbit coupling. The free electrons' damping isn't calculated, but taken as 0.1 eV. The transitions between bands are smeared by 0.1 eV, and their lifetimes, which would smooth peaks and dips, are left out.", "A reflectance is a flat surface's at normal incidence, and the colour is that of its mirror reflection in daylight. They and ε are means over polarisations. The film is free-standing and has that mean ε, and the sunlight is AM1.5G. The sphere is far smaller than the wavelength, and a value for a range is a mean over photon energy.", "The lowest plasmon is taken as the first energy at which ε₁ rises through zero with an ε₂ under 2, or under 5 if that zero is sharp. The strongest peak of energy loss can lie far higher."], "structure": {"cell": {"a": 17.592, "b": 4.034, "c": 8.071, "beta": 103.32}, "sites": [["Y", "4i", 0.1654, 0, 0.0866], ["Y", "4i", 0.1682, 0, 0.5797], ["Y", "4i", 0.4984, 0, 0.7552], ["As", "4i", 0.3345, 0, 0.1691], ["P", "2a", 0, 0, 0], ["P", "4i", 0.3344, 0, 0.6656], ["S", "2c", 0, 0, 0.5]], "relaxed_in": "r²SCAN", "starting_structure": "a calculated one from the Alexandria database"}, "values": {"unscreened_plasma_energy_of_free_electrons_eV": 3.41, "least_unscreened_plasma_energy_over_polarisations_eV": 3.33, "polarisation_of_plasmon_and_onset": "none, as they are those of the mean ε", "lowest_plasmon_eV": 1.01, "interband_onset_eV": null, "width_of_clear_window_above_plasmon_eV": 0.39, "reflectance_percent": {"450 nm": 33, "550 nm": 33, "633 nm": 33, "650 nm": 33}, "permittivity_at_633_nm": {"ε1": 9.5, "ε2": 7.2}, "interband_ε2": {"0.5 eV": 1.1, "0.75 eV": 0.35, "1 eV": 0.32, "1.25 eV": 0.38, "1.5 eV": 2.3, "2 eV": 7.2, "3 eV": 8.6, "5 eV": 8.5}, "colour_CIELAB": {"L*": 64, "a*": 0, "b*": 0, "C*": 0}, "sunlight_absorbed_by_an_opaque_piece_percent": 65, "daylight_through_a_10_nm_film_percent": 45, "width_of_hyperbolic_range_eV": 0.0, "absorption_of_a_small_sphere_in_water_um2_per_um3": {"400 to 700 nm": 11, "700 to 1350 nm": 5.6}, "mean_interband_ε2_from_800_to_2500_nm": 0.67}, "ground_state": {"method": "r²SCAN", "program": "dft", "energy_above_hull_meV_per_atom": 5, "magnetic_order": "none"}, "notes_on_the_results": {"notes": ["The free electrons' plasma energy is 3.41 eV (3.5 along b, 3.4 nearly perpendicular to the ab plane and 3.3 at 6° from a). With the transitions between bands, the lowest plasmon lies at 1.01 eV, where the mean ε₁ rises through zero and ε₂, with the free electrons' part, is 1.4.", "Up to 8 eV, the mean ε₂ of the transitions between bands has a local peak of 9.0 at 4.5 eV. It is already over 1 at 0.3 eV, the lowest energy that is looked at, so no onset is given. But it falls under 1 higher up. Counting only energies below 5 eV, it stays there longest from 0.52 eV, and that stretch ends at 1.40 eV. It stays under 1 from the plasmon up to 1.40 eV, which is a clear window of 0.39 eV.", "Between 0.5 and 5 eV, a small sphere of it in water absorbs with its most prominent peak at 0.90 eV, where its cross-section for each volume is 50 μm² per μm³ and ε is −3.4 + 1.9i for the polarisation that absorbs most. The sphere's plasmon needs ε₁ near −3.5 and a small ε₂."]}, "run_times": {"this_property": ["r²SCAN single point with independent-particle optics (12 atoms, 240 k-points, 120-point k-mesh for the optics, 168 bands, k·p interpolation between the k-points): 52 s on 16 vCPUs (AMD EPYC)."]}}